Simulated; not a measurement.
{"formula": "NH4Ge3O4(BO4)", "space_group": "P-1", "property": "Seebeck coefficient against doping and temperature", "of": {"carriers": "holes"}, "method": {"name": "Boltzmann equation at a constant relaxation time, on r²SCAN's bands with spin–orbit coupling", "program": "The DFT code and BoltzTraP2 26.3.1", "known_error": "In our only tests with gaps over 1 eV in r²SCAN, on three oxides and TiCoSb, whose gaps reach 2.2 eV, it fell short of all 14 measured coefficients, typically by a third."}, "notes": ["BoltzTraP2 interpolated the bands from 156 k-points that symmetry leaves distinct, and misses further points near the edges by about 1 meV.", "Each mass is that of one parabolic band with as many holes and the same conductivity or Seebeck coefficient.", "The values without an axis are for grains of all orientations side by side. In so low a symmetry the axes are the conductivity's principal ones, which are found anew at each doping and temperature.", "While one sign of carrier conducts, the coefficient depends on how the relaxation time changes with energy, and not on its length. The second set of values has scattering in proportion to the density of states, which in doped crystals missed measurements by more, nearly always falling short, and sometimes had the wrong sign.", "The highest power factor is sought among the dopings of 10¹⁷ to 10²¹ per cm³ that give the coefficient the carriers' own sign, and leave the Fermi level within 0.5 eV of the gap.", "Doping only moves the Fermi level in the static crystal's bands, which is crude at 10²¹ per cm³. Phonon drag and polarons are left out, and whether the crystal can be so doped or so heated isn't calculated.", "The remaining notes are on the crystal's structure and ground state.", "The gap in r²SCAN is typically 20 to 30% too narrow, by our tests."], "caution": "Some of these results are doubtful; see the notes after them.", "values": {"net_doping_per_cm3": [1e+18, 1e+19, 1e+20, 1e+21], "seebeck_coefficient_microvolt_per_K": {"300 K": [744, 546, 346, 140], "600 K": [775, 576, 377, 174], "900 K": [794, 596, 397, 194]}, "seebeck_coefficient_with_scattering_by_density_of_states_microvolt_per_K": {"300 K": [736, 538, 339, 138], "600 K": [776, 578, 379, 177], "900 K": [799, 601, 402, 201]}, "seebeck_coefficient_by_axis_microvolt_per_K": {"best conducting": {"300 K": [747, 549, 350, 144], "600 K": [777, 579, 380, 176], "900 K": [794, 596, 397, 194]}, "second": {"300 K": [736, 537, 338, 128], "600 K": [765, 566, 367, 162], "900 K": [784, 586, 387, 183]}, "third": {"300 K": [746, 548, 349, 144], "600 K": [784, 585, 387, 184], "900 K": [812, 614, 416, 216]}}, "conductivity_over_relaxation_time_1e18_per_ohm_m_s": {"300 K": [0.0012, 0.012, 0.11, 0.96], "600 K": [0.00061, 0.0061, 0.06, 0.53], "900 K": [0.00041, 0.0041, 0.041, 0.37]}, "conductivity_over_relaxation_time_by_axis_1e18_per_ohm_m_s": {"best conducting": {"300 K": [0.0022, 0.022, 0.22, 1.9], "600 K": [0.0012, 0.012, 0.12, 1.0], "900 K": [0.00081, 0.0081, 0.08, 0.72]}, "second": {"300 K": [0.00092, 0.0092, 0.09, 0.73], "600 K": [0.00045, 0.0045, 0.044, 0.38], "900 K": [0.00029, 0.0029, 0.029, 0.25]}, "third": {"300 K": [0.00033, 0.0033, 0.033, 0.28], "600 K": [0.00018, 0.0018, 0.018, 0.16], "900 K": [0.00013, 0.0013, 0.013, 0.12]}}, "fermi_level_below_the_valence_band_top_eV": {"300 K": [-0.19, -0.13, -0.07, 0.0], "600 K": [-0.42, -0.3, -0.18, -0.05], "900 K": [-0.65, -0.47, -0.29, -0.11]}, "conductivity_mass_in_electron_masses": {"300 K": [24, 24, 25, 29], "600 K": [46, 46, 47, 53], "900 K": [69, 69, 69, 77]}, "seebeck_mass_in_electron_masses": {"300 K": [7.0, 7.0, 6.8, 5.5], "600 K": [4.4, 4.4, 4.4, 3.8], "900 K": [3.4, 3.4, 3.4, 3.0]}, "highest_power_factor_over_relaxation_time_1e10_W_per_m_K2_s": {"300 K": 2.2, "600 K": 1.6, "900 K": 1.4}, "doping_at_that_power_factor_per_cm3": {"300 K": 5e+20, "600 K": 7e+20, "900 K": 9e+20}, "seebeck_coefficient_at_that_power_factor_microvolt_per_K": {"300 K": 200, "600 K": 202, "900 K": 204}, "gap_of_these_bands_eV": 4.05}, "structure": {"cell": {"a": 7.08, "b": 7.409, "c": 7.672, "alpha": 101.88, "beta": 103.1, "gamma": 105.56}, "sites": [["N", "2i", 0.1933, 0.3372, 0.3302], ["H", "2i", 0.036, 0.2681, 0.289], ["H", "2i", 0.2482, 0.3138, 0.2174], ["H", "2i", 0.2251, 0.4848, 0.3892], ["H", "2i", 0.2605, 0.2769, 0.4246], ["Ge", "2i", 0.2251, 0.215, 0.8007], ["Ge", "2i", 0.2478, 0.8446, 0.2657], ["Ge", "2i", 0.3415, 0.6668, 0.897], ["B", "2i", 0.3426, 0.8977, 0.6442], ["O", "2i", 0.019, 0.8942, 0.1845], ["O", "2i", 0.2418, 0.4327, 0.7372], ["O", "2i", 0.2476, 0.6503, 0.0874], ["O", "2i", 0.2504, 0.8178, 0.7798], ["O", "2i", 0.2547, 0.7523, 0.458], ["O", "2i", 0.2891, 0.0746, 0.629], ["O", "2i", 0.3897, 0.2765, 0.0294], ["O", "2i", 0.4361, 0.0604, 0.2916]], "relaxed_in": "r²SCAN", "starting_structure": "a measured one from the Crystallography Open Database"}, "ground_state": {"method": "r²SCAN", "program": "dft", "energy_above_hull_meV_per_atom": 7, "magnetic_order": "none"}, "notes_on_the_results": {"notes": ["The holes are so heavy that they may hop rather than move in bands, which the calculation assumes.", "The bands have a gap of 4.05 eV, against a gap of 4.05 eV without spin–orbit coupling.", "Within 0.3 eV of their top, the valence bands have maxima at the zone-boundary point k = (0.5, 0, 0) (one valley) and at the zone-boundary point k = (0, 0, 0.5) (one valley, 0.08 eV lower). Here k is in the reciprocal axes of the conventional cell. Valleys with a barrier of under 15 meV between them count as one."]}, "run_times": {"this_property": ["r²SCAN+SOC single point with band energies, 3 runs (34 atoms, 36 k-points): from 57 s (bands at 62 k-points) to 82 s (bands at 98 k-points) on 16 vCPUs (Intel Xeon), summing to 3.3 min.", "BoltzTraP2, band interpolation and Boltzmann transport (34 atoms, 12 bands, 156 irreducible k-points): 5 s on 4 vCPUs (AMD EPYC).", "BoltzTraP2, band interpolation and search for valleys (34 atoms, 12 bands, 156 irreducible k-points): 3 s on 4 vCPUs (AMD EPYC).", "Together these used 53 vCPU-minutes."]}}